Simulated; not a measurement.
{"material": "PbZr₀.₅Ti₀.₅O₃/K₀.₅Ag₀.₅NbO₃ on PbSnO₃(001)", "family": "junctions of perovskite oxides", "design": {"substrate": "PbSnO3", "face": "001", "first": "PbZr0.5Ti0.5O3", "second": "K0.5Ag0.5NbO3"}, "junction": "PbZr₀.₅Ti₀.₅O₃/K₀.₅Ag₀.₅NbO₃ on PbSnO₃(001)", "structure": "perovskite", "substrate": "PbSnO₃", "face": "(001)", "method": {"program": "dft", "version": "0.2.0 for most permittivities and relaxations of superlattices", "settings": "PAW at 520 eV. Each layer is relaxed in r²SCAN as a strained bulk crystal. Its band edges are those of a dielectric-dependent hybrid, which is PBE0 with its share of exact exchange set once to the inverse of the layer's electronic permittivity in r²SCAN. r²SCAN adds the shifts from a finer k-mesh and from spin–orbit coupling. The potentials at the atoms of an r²SCAN superlattice line up the two layers, whose middles are held while the interfaces relax, and the barriers are the mean of its two interfaces'."}, "check_against_measurements": {"summary": "The barrier for holes was compared with five measured junctions (Schafranek et al., 2011; Treske et al., 2015; Baniecki et al., 2017; Kim et al., 2019; Hoffmann et al., 2026), which are too few for a verdict. Two of the five are photoemission values that their authors think 0.3 and 0.4 eV too small, and two more junctions were left out since laboratories disagree. Its mean error was 0.58 eV in a value, more than the measured values' mean size of 0.34 eV, and 0.43 eV in a change between two junctions, which beats predicting no change (0.73 eV) only through one of the five. Two barriers calculated as 1.1 eV were measured as 0.16 and 0.30 eV, and one calculated as −0.54 eV as 0.15 eV. HSE06, which hadn't been chosen beforehand, did better on the same five, with 0.37 eV in a value and 0.16 eV in a change. The barrier for electrons did worse than predicting no change, with a mean error of 1.2 eV on six junctions, whose values were derived from valence offsets and gaps, or from tunnelling fits that their authors call underestimates (Kim et al., 2017 and 2019; Cho et al., 2021). Alloys and the gaps are unchecked.", "properties": {"barrier for holes": {"bar": "missed, with too few cases, an error in a change of 0.43 eV, against a bar of 0.35 and 0.73 for predicting no change, and an error in a value of 0.58 eV, against a bar of 0.17", "least_change_taken_as_resolved": "0.75 eV"}}, "failed": {"barrier for electrons": "an error in a change of 0.83 eV, against a bar of 0.13 and 0.27 for predicting no change"}}, "warnings": "An alloy is one small ordered cell, the interfaces are undoped, and the atoms don't vibrate. Whether a layer could be grown, or would relax its strain, separate or take another structure, is untested. Each bulk layer keeps a centre of inversion, so a ferroelectric is calculated unpolarised. The superlattice's free planes can polarise. In five junctions with a titanate, barring their moves in the plane changed the r²SCAN line-up by up to 0.05 eV. Relaxed in the DFT code's r²SCAN, eleven alloys' lattice constants lay from 0.1% below to 0.8% above the interpolated ones, so an alloy's strains can be out by that much. Two B cations in equal amounts are in rock-salt order, whose gap may be far from a random alloy's. The layers share an AO plane at one interface and a BO₂ plane at the other, and the barriers are the mean of the two. Those planes leave no charge even where the cations' valences differ, so any electron gas is left out.", "definitions": "The barrier for electrons is the second layer's conduction edge less the first's, and that for holes is the first's valence edge less the second's. Of the four methods, the last is the result, and the only one that the check against measurements speaks of. The substrate only sets the lattice in the plane. Strain is positive under tension, against a lattice that in an alloy is interpolated linearly between calculated ones.", "barriers_from_the_first_layer_into_the_second_eV": {"r²SCAN": {"electrons": -0.888, "holes": 0.309}, "HSE06": {"electrons": -1.141, "holes": 0.567}, "dielectric-dependent hybrid": {"electrons": -1.013, "holes": 0.503}, "that hybrid with spin–orbit coupling": {"electrons": -0.992, "holes": 0.487}}, "calculated_alignment": "staggered (type II)", "layers": [{"material": "PbZr₀.₅Ti₀.₅O₃", "is_an_ordered_model_of_an_alloy": true, "strains_along_the_cell_vectors_in_the_plane_percent": [0.95, 0.95], "principal_strains_in_the_plane_percent": [0.95, 0.95], "strain_along_the_growth_percent": -1.03, "mean_bonds_A": {"Zr–O": 2.104, "Ti–O": 1.98}, "mean_B_O_B_angles_degrees": {"in the plane": 165.5, "across the plane": 162.0}, "electronic_permittivity_r2scan": 6.68, "share_of_exact_exchange": 0.15, "orbitals_of_the_edges_r2scan": {"valence": {"O 2p": 0.763, "Pb 6s": 0.228}, "conduction": {"O 2p": 0.013, "Zr 4d": 0.215, "Ti 3d": 0.746, "Pb 6p": 0.025}}, "gap_eV": {"r²SCAN": 2.41, "HSE06": 3.265, "dielectric-dependent hybrid": 3.193, "that hybrid with spin–orbit coupling": 3.163}, "structure_before_relaxing_A": {"symbols": ["O", "O", "O", "O", "O", "O", "O", "O", "O", "O", "O", "O", "Zr", "Ti", "Ti", "Zr", "Pb", "Pb", "Pb", "Pb"], "cell": [[5.759, 0.0, 0.0], [0.0, 5.759, 0.0], [0.0, 0.0, 8.022524]], "positions": [[1.295775, 1.583725, -0.200565], [4.175275, 1.295775, 0.200565], [1.583725, 4.463225, -0.200565], [4.463225, 4.175275, 0.200565], [0.287947, 0.0, 2.005631], [2.591553, 2.8795, 2.005631], [1.295775, 1.583725, 4.211827], [4.175275, 1.295775, 3.810697], [1.583725, 4.463225, 4.211827], [4.463225, 4.175275, 3.810697], [-0.287947, 0.0, 6.016893], [3.167447, 2.8795, 6.016893], [0.0, 0.0, 0.0], [2.8795, 2.8795, 0.0], [0.0, 0.0, 4.011262], [2.8795, 2.8795, 4.011262], [2.8795, 0.0, 2.005631], [0.0, 2.8795, 2.005631], [2.8795, 0.0, 6.016893], [0.0, 2.8795, 6.016893]]}, "structure_after_relaxing_A": {"symbols": ["O", "O", "O", "O", "O", "O", "O", "O", "O", "O", "O", "O", "Zr", "Ti", "Ti", "Zr", "Pb", "Pb", "Pb", "Pb"], "cell": [[5.759, 0.0, 0.0], [0.0, 5.759, 0.0], [-0.056731, 0.0, 7.98524]], "positions": [[1.431467, 1.477606, 7.726814], [4.272132, 1.478859, 0.258704], [1.430138, 4.280141, 7.726536], [4.270802, 4.281394, 0.258426], [0.30102, 0.000865, 2.065313], [2.550114, 2.880365, 1.927307], [1.364266, 1.400641, 4.251324], [4.339333, 1.401894, 3.734194], [1.362937, 4.357106, 4.251046], [4.338003, 4.358359, 3.733916], [5.401249, -0.000865, 5.919927], [3.152155, 2.878635, 6.057933], [0.0, -0.0, -0.0], [2.8795, 2.8795, -0.0], [-0.028365, -0.0, 3.99262], [2.851135, 2.8795, 3.99262], [2.938105, -0.002159, 1.989453], [-0.08697, 2.877341, 2.003167], [2.764164, 0.002159, 5.995787], [0.03024, 2.881659, 5.982073]]}}, {"material": "K₀.₅Ag₀.₅NbO₃", "is_an_ordered_model_of_an_alloy": true, "strains_along_the_cell_vectors_in_the_plane_percent": [2.78, 2.78], "principal_strains_in_the_plane_percent": [2.78, 2.78], "strain_along_the_growth_percent": -0.56, "mean_bonds_A": {"Nb–O": 2.014}, "mean_B_O_B_angles_degrees": {"in the plane": 179.8, "across the plane": 179.8}, "electronic_permittivity_r2scan": 6.33, "share_of_exact_exchange": 0.158, "orbitals_of_the_edges_r2scan": {"valence": {"O 2p": 0.893, "Ag 4d": 0.106}, "conduction": {"Nb 4d": 1.0}}, "gap_eV": {"r²SCAN": 1.831, "HSE06": 2.691, "dielectric-dependent hybrid": 2.683, "that hybrid with spin–orbit coupling": 2.658}, "structure_before_relaxing_A": {"symbols": ["O", "O", "O", "O", "O", "O", "O", "O", "O", "O", "O", "O", "Nb", "Nb", "Nb", "Nb", "K", "Ag", "K", "Ag"], "cell": [[5.759, 0.0, 0.0], [0.0, 5.759, 0.0], [0.0, 0.0, 7.794506]], "positions": [[1.295775, 1.583725, -0.194859], [4.175275, 1.295775, 0.194859], [1.583725, 4.463225, -0.194859], [4.463225, 4.175275, 0.194859], [0.287956, 0.0, 1.948626], [2.591544, 2.8795, 1.948626], [1.295775, 1.583725, 4.092112], [4.175275, 1.295775, 3.702394], [1.583725, 4.463225, 4.092112], [4.463225, 4.175275, 3.702394], [-0.287956, 0.0, 5.845879], [3.167456, 2.8795, 5.845879], [0.0, 0.0, 0.0], [2.8795, 2.8795, 0.0], [0.0, 0.0, 3.897253], [2.8795, 2.8795, 3.897253], [2.8795, 0.0, 1.948626], [0.0, 2.8795, 1.948626], [2.8795, 0.0, 5.845879], [0.0, 2.8795, 5.845879]]}, "structure_after_relaxing_A": {"symbols": ["O", "O", "O", "O", "O", "O", "O", "O", "O", "O", "O", "O", "Nb", "Nb", "Nb", "Nb", "K", "Ag", "K", "Ag"], "cell": [[5.759, 0.0, 0.0], [0.0, 5.759, 0.0], [0.0, 0.0, 7.879745]], "positions": [[1.436945, 1.442555, 7.876951], [4.321826, 1.442328, 0.001649], [1.437174, 4.316672, 7.878096], [4.322055, 4.316445, 0.002793], [0.002863, 0.000981, 1.969936], [2.875678, 2.878768, 1.969936], [1.436945, 1.442555, 3.942665], [4.321826, 1.442328, 3.938223], [1.437174, 4.316672, 3.941521], [4.322055, 4.316445, 3.937079], [5.756137, -0.000981, 5.909808], [2.883322, 2.880232, 5.909808], [-0.0, 0.0, -0.0], [2.8795, 2.8795, -0.0], [-0.0, 0.0, 3.939872], [2.8795, 2.8795, 3.939872], [2.879203, 8.8e-05, 1.969936], [-0.001057, 2.879919, 1.969936], [2.879797, -8.8e-05, 5.909808], [0.001057, 2.879081, 5.909808]]}}], "superlattice": {"thicknesses_A": {"K₀.₅Ag₀.₅NbO₃": 21.7, "PbZr₀.₅Ti₀.₅O₃": 26.0}, "atoms_held": [1, 3, 6, 8, 11, 14, 17, 20, 23, 26, 29, 31, 34, 36, 39, 42, 45, 48, 51, 53, 56, 59, 63, 66, 70, 73, 76, 79, 82, 85, 89, 92, 95, 98, 102, 105, 108, 111, 115, 118], "structure_before_relaxing_A": {"symbols": ["O", "O", "O", "O", "O", "O", "O", "O", "O", "O", "O", "O", "O", "O", "O", "O", "O", "O", "O", "O", "O", "O", "O", "O", "O", "O", "O", "O", "O", "O", "O", "O", "O", "Nb", "Nb", "Nb", "Nb", "Nb", "Nb", "Nb", "Nb", "Nb", "Nb", "Nb", "K", "K", "K", "Ag", "Ag", "Ag", "K", "K", "Ag", "Ag", "Ag", "O", "O", "O", "O", "O", "O", "O", "O", "O", "O", "O", "O", "O", "O", "O", "O", "O", "O", "O", "O", "O", "O", "O", "O", "O", "O", "O", "O", "O", "O", "O", "O", "O", "O", "O", "O", "O", "O", "O", "Zr", "Zr", "Zr", "Ti", "Ti", "Ti", "Ti", "Ti", "Ti", "Ti", "Zr", "Zr", "Zr", "Pb", "Pb", "Pb", "Pb", "Pb", "Pb", "Pb", "Pb", "Pb", "Pb", "Pb", "Pb", "Pb"], "cell": [[5.759, 0.0, 0.0], [0.0, 5.759, 0.0], [-0.184376, 0.0, 47.621329]], "positions": [[1.252569, 1.442555, 47.618535], [1.436945, 1.442555, 7.876951], [1.436945, 1.442555, 15.756696], [4.321826, 1.442328, 7.881394], [4.321826, 1.442328, 15.761139], [1.252798, 4.316672, 47.61968], [1.437174, 4.316672, 7.878096], [1.437174, 4.316672, 15.757841], [4.322055, 4.316445, 7.882538], [4.322055, 4.316445, 15.762283], [0.002863, 0.000981, 1.969936], [0.002863, 0.000981, 9.849681], [0.002863, 0.000981, 17.729426], [2.875678, 2.878768, 1.969936], [2.875678, 2.878768, 9.849681], [2.875678, 2.878768, 17.729426], [1.436945, 1.442555, 3.942665], [1.436945, 1.442555, 11.82241], [1.436945, 1.442555, 19.702155], [4.321826, 1.442328, 3.938223], [4.321826, 1.442328, 11.817968], [4.321826, 1.442328, 19.697713], [1.437174, 4.316672, 3.941521], [1.437174, 4.316672, 11.821266], [1.437174, 4.316672, 19.701011], [4.322055, 4.316445, 3.937079], [4.322055, 4.316445, 11.816824], [4.322055, 4.316445, 19.696569], [-0.002863, 5.758019, 5.909808], [-0.002863, 5.758019, 13.789553], [2.883322, 2.880232, 5.909808], [2.883322, 2.880232, 13.789553], [2.883322, 2.880232, 21.669298], [0.0, 0.0, 0.0], [0.0, 0.0, 7.879745], [0.0, 0.0, 15.75949], [2.8795, 2.8795, 7.879745], [2.8795, 2.8795, 15.75949], [0.0, 0.0, 3.939872], [0.0, 0.0, 11.819617], [0.0, 0.0, 19.699362], [2.8795, 2.8795, 3.939872], [2.8795, 2.8795, 11.819617], [2.8795, 2.8795, 19.699362], [2.879203, 8.8e-05, 1.969936], [2.879203, 8.8e-05, 9.849681], [2.879203, 8.8e-05, 17.729426], [-0.001057, 2.879919, 1.969936], [-0.001057, 2.879919, 9.849681], [-0.001057, 2.879919, 17.729426], [2.879797, 5.758912, 5.909808], [2.879797, 5.758912, 13.789553], [0.001057, 2.879081, 5.909808], [0.001057, 2.879081, 13.789553], [0.001057, 2.879081, 21.669298], [1.474015, 1.477606, 23.407183], [1.417284, 1.477606, 31.392423], [1.360553, 1.477606, 39.377663], [4.257949, 1.478859, 23.924313], [4.201218, 1.478859, 31.909553], [4.144487, 1.478859, 39.894793], [4.272132, 1.478859, 0.258704], [1.472686, 4.280141, 23.406905], [1.415955, 4.280141, 31.392145], [1.359224, 4.280141, 39.377385], [4.256619, 4.281394, 23.924035], [4.199888, 4.281394, 31.909275], [4.143157, 4.281394, 39.894515], [4.270802, 4.281394, 0.258426], [0.286837, 0.000865, 25.730922], [0.230106, 0.000865, 33.716162], [0.173375, 0.000865, 41.701402], [2.535931, 2.880365, 25.592916], [2.4792, 2.880365, 33.578156], [2.422469, 2.880365, 41.563396], [1.350083, 1.400641, 27.916933], [1.293352, 1.400641, 35.902173], [1.236621, 1.400641, 43.887413], [4.32515, 1.401894, 27.399803], [4.268419, 1.401894, 35.385043], [4.211688, 1.401894, 43.370283], [1.348754, 4.357106, 27.916655], [1.292023, 4.357106, 35.901895], [1.235292, 4.357106, 43.887135], [4.32382, 4.358359, 27.399525], [4.267089, 4.358359, 35.384765], [4.210358, 4.358359, 43.370005], [5.443797, 5.758135, 21.600296], [5.387066, 5.758135, 29.585536], [5.330335, 5.758135, 37.570776], [5.273604, 5.758135, 45.556016], [3.137972, 2.878635, 29.723542], [3.081241, 2.878635, 37.708782], [3.02451, 2.878635, 45.694022], [-0.014183, 0.0, 23.665609], [-0.070914, 0.0, 31.650849], [-0.127645, 0.0, 39.636089], [2.865317, 2.8795, 23.665609], [2.808586, 2.8795, 31.650849], [2.751855, 2.8795, 39.636089], [2.8795, 2.8795, 0.0], [-0.042548, 0.0, 27.658229], [-0.099279, 0.0, 35.643469], [-0.15601, 0.0, 43.628709], [2.836952, 2.8795, 27.658229], [2.780221, 2.8795, 35.643469], [2.72349, 2.8795, 43.628709], [2.923922, 5.756841, 25.655062], [2.867191, 5.756841, 33.640302], [2.81046, 5.756841, 41.625542], [5.657847, 2.877341, 25.668776], [5.601116, 2.877341, 33.654016], [5.544385, 2.877341, 41.639256], [2.806712, 0.002159, 21.676156], [2.749981, 0.002159, 29.661396], [2.69325, 0.002159, 37.646636], [2.636519, 0.002159, 45.631876], [0.016057, 2.881659, 29.647682], [-0.040674, 2.881659, 37.632922], [-0.097405, 2.881659, 45.618162]]}, "structure_after_relaxing_A": {"symbols": ["O", "O", "O", "O", "O", "O", "O", "O", "O", "O", "O", "O", "O", "O", "O", "O", "O", "O", "O", "O", "O", "O", "O", "O", "O", "O", "O", "O", "O", "O", "O", "O", "O", "Nb", "Nb", "Nb", "Nb", "Nb", "Nb", "Nb", "Nb", "Nb", "Nb", "Nb", "K", "K", "K", "Ag", "Ag", "Ag", "K", "K", "Ag", "Ag", "Ag", "O", "O", "O", "O", "O", "O", "O", "O", "O", "O", "O", "O", "O", "O", "O", "O", "O", "O", "O", "O", "O", "O", "O", "O", "O", "O", "O", "O", "O", "O", "O", "O", "O", "O", "O", "O", "O", "O", "O", "Zr", "Zr", "Zr", "Ti", "Ti", "Ti", "Ti", "Ti", "Ti", "Ti", "Zr", "Zr", "Zr", "Pb", "Pb", "Pb", "Pb", "Pb", "Pb", "Pb", "Pb", "Pb", "Pb", "Pb", "Pb", "Pb"], "cell": [[5.759, 0.0, 0.0], [0.0, 5.759, 0.0], [-0.184376, 0.0, 47.621329]], "positions": [[1.22794, 1.424608, 47.625547], [1.436945, 1.442555, 7.876951], [1.442734, 1.455907, 15.701361], [4.321826, 1.442328, 7.881394], [4.331765, 1.426333, 15.768217], [1.197689, 4.31618, 47.62144], [1.437174, 4.316672, 7.878096], [1.453022, 4.316205, 15.745754], [4.322055, 4.316445, 7.882538], [4.348219, 4.338725, 15.809878], [-0.010237, -0.003059, 1.984509], [0.002863, 0.000981, 9.849681], [0.084219, 0.082761, 17.724034], [2.943996, 2.874377, 1.985466], [2.875678, 2.878768, 9.849681], [2.760965, 2.834077, 17.730759], [1.446769, 1.450236, 3.935312], [1.436945, 1.442555, 11.82241], [1.370209, 1.507585, 19.853424], [4.340905, 1.415675, 3.964124], [4.321826, 1.442328, 11.817968], [4.239201, 1.360002, 19.667488], [1.444007, 4.299623, 3.933323], [1.437174, 4.316672, 11.821266], [1.548253, 4.453605, 19.742349], [4.338709, 4.341152, 3.963437], [4.322055, 4.316445, 11.816824], [4.424927, 4.206204, 19.485732], [0.024691, 5.756748, 5.922399], [-0.002863, 5.758019, 13.789553], [2.918806, 2.878503, 5.908584], [2.883322, 2.880232, 13.789553], [3.081951, 3.069178, 21.643897], [0.187595, 0.011355, 0.061122], [0.0, 0.0, 7.879745], [-0.186977, 0.012983, 15.753708], [2.8795, 2.8795, 7.879745], [2.656582, 2.877841, 15.76437], [-0.198049, -0.001621, 3.968771], [0.0, 0.0, 11.819617], [0.21531, 0.030899, 19.680678], [2.657479, 2.875679, 3.918172], [2.8795, 2.8795, 11.819617], [3.132086, 2.865231, 19.697991], [2.887319, -0.010024, 1.967121], [2.879203, 8.8e-05, 9.849681], [2.886952, -0.004256, 17.703119], [-0.078835, 2.888182, 2.016662], [-0.001057, 2.879919, 9.849681], [0.013013, 2.918293, 17.689642], [2.821102, 5.757225, 5.927495], [2.879797, 5.758912, 13.789553], [-0.131195, 2.879432, 5.980632], [0.001057, 2.879081, 13.789553], [0.083048, 2.980061, 21.730606], [1.316187, 1.71302, 23.406313], [1.417284, 1.477606, 31.392423], [1.360477, 1.447116, 39.419489], [4.090676, 1.392409, 23.744092], [4.201218, 1.478859, 31.909553], [4.137568, 1.503391, 39.845283], [4.303017, 1.443321, -0.023916], [1.661292, 4.543137, 23.55648], [1.415955, 4.280141, 31.392145], [1.229593, 4.195272, 39.458068], [4.355617, 4.261799, 23.874029], [4.199888, 4.281394, 31.909275], [4.027872, 4.356995, 39.793903], [4.280398, 4.310906, -0.032481], [0.25349, -0.075213, 25.708247], [0.230106, 0.000865, 33.716162], [-0.149178, -0.115555, 41.723745], [2.63539, 2.931857, 25.559893], [2.4792, 2.880365, 33.578156], [2.48347, 2.904576, 41.602159], [1.388218, 1.332285, 27.890188], [1.293352, 1.400641, 35.902173], [1.227732, 1.357453, 43.725339], [4.353222, 1.362053, 27.473748], [4.268419, 1.401894, 35.385043], [4.191703, 1.372893, 43.597504], [1.383129, 4.304107, 27.865942], [1.292023, 4.357106, 35.901895], [1.094524, 4.236659, 43.725515], [4.372778, 4.282395, 27.398999], [4.267089, 4.358359, 35.384765], [4.067326, 4.442939, 43.654876], [5.518358, 5.596341, 21.587497], [5.435866, 5.623989, 29.577267], [5.330335, 5.758135, 37.570776], [5.46433, 5.737161, 45.668661], [3.140746, 2.873346, 29.717374], [3.081241, 2.878635, 37.708782], [2.588967, 2.894026, 45.746882], [0.017998, 0.076829, 23.646139], [-0.070914, 0.0, 31.650849], [-0.084269, 0.027778, 39.613802], [2.832438, 2.832638, 23.654109], [2.808586, 2.8795, 31.650849], [2.856279, 2.887497, 39.635164], [3.14315, 2.864372, 0.071909], [-0.073624, 0.071392, 27.655368], [-0.099279, 0.0, 35.643469], [-0.017054, 0.013937, 43.670814], [2.829949, 2.852719, 27.66514], [2.780221, 2.8795, 35.643469], [2.829845, 2.857627, 43.668161], [2.851505, 5.583169, 25.588651], [2.867191, 5.756841, 33.640302], [3.075745, 5.771761, 41.691477], [5.636544, 3.10025, 25.638907], [5.601116, 2.877341, 33.654016], [5.880666, 3.042359, 41.673669], [2.988171, -0.158181, 21.773975], [2.701946, 0.024407, 29.655475], [2.69325, 0.002159, 37.646636], [3.069459, -0.064128, 45.670193], [-0.025207, 3.044763, 29.609229], [-0.040674, 2.881659, 37.632922], [0.182501, 2.915707, 45.737079]]}}, "run_times": ["r²SCAN relaxation of a strained layer in the DFT code, 4 runs (20 atoms): 21 to 44 s each on 16 vCPUs (AMD EPYC, Intel Xeon).", "r²SCAN bands and permittivity of a strained layer in the DFT code, 2 runs (20 atoms): 65 to 66 s each on 16 vCPUs (AMD EPYC).", "r²SCAN, HSE06, dielectric-dependent hybrid and spin–orbit levels of a strained layer in the DFT code, 2 runs (20 atoms): 112 to 140 s each on 16 vCPUs (AMD EPYC).", "r²SCAN relaxation of the superlattice (120 atoms): 483 s on 16 vCPUs (Intel Xeon)."]}